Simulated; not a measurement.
{"formula": "MnVSbO6", "space_group": "Pbcn", "property": "Mössbauer parameters", "of": {"nucleus": "121Sb"}, "method": {"name": "r²SCAN", "program": "dft", "known_error": "In our tests its isomer shifts missed 16 measured ones by 0.5 mm/s on average, and its quadrupole couplings missed 83 measured ones of various elements, three of them Sb's, by 10% in the median."}, "notes": ["Those differ slightly, which adds to the error of any difference between the runs, and can by itself fail a check.", "The parameters are for atoms at rest. Velocities are for the γ ray of 37.13 keV. They are calculated without the U, on the structure and in the magnetic order that r²SCAN+U gave. The coupling is eQVzz, for the ground level's tabulated quadrupole moment Q of −543 mb (Stone, IAEA, INDC(NDS)-0833, 2021).", "The hyperfine field rests on the calculated magnetic order, leaves out its orbital and dipolar parts, and isn't given as a value. At Sb in Pd₂MnSb it was 15% too large (Phys. Rev. C 13, OSTI 7362589).", "The isomer shift is against InSb, from the density at the nucleus by a straight line that is fitted to the measured shifts of 16 sites. In our tests that line put InSb itself at +0.47 mm/s, and not at zero. How well it ranks similar crystals hasn't been tested.", "Spin–orbit coupling is left out, which can move the gradients at and beside Sb. In our tests it moved some heavy elements' by next to nothing, and Bi's in Bi₂Se₃ by over half.", "The gradients are those of the magnetic state, whose order, uneven filling of the orbitals or slight distortion can give a site a gradient or an asymmetry that the structure's symmetry forbids.", "The remaining notes are on the crystal's structure and ground state.", "In our tests on oxides of divalent Mn or Ni, the gap in r²SCAN with a U was mostly too narrow, by up to 1.8 eV.", "r²SCAN+U can choose the wrong magnetic order, or give one to a crystal that really has none."], "caution": "The crystal's structure or ground state is in some doubt; see the notes after the results.", "values": {"sites": {"Sb": {"isomer_shift_mm_per_s": 8.15, "quadrupole_coupling_mm_per_s": 1.76, "Vzz_1e21_V_per_m2": -4.02, "asymmetry": 0.55, "Vzz_axis": "at 46° to its shortest bond (to O)", "contact_hyperfine_field_T": null}}}, "structure": {"cell": {"a": 4.658, "b": 17.191, "c": 4.96}, "sites": [["Mn", "4c", 0, 0.0583, 0.25], ["V", "4c", 0, 0.3983, 0.25], ["Sb", "4c", 0, 0.7184, 0.25], ["O", "8d", 0.204, 0.3673, 0.5573], ["O", "8d", 0.2453, 0.2947, 0.0752], ["O", "8d", 0.2485, 0.4571, 0.1111]], "relaxed_in": "r²SCAN+U (U = 1.7 eV on Mn and 1 eV on V)", "starting_structure": "a measured one from the Crystallography Open Database"}, "ground_state": {"method": "r²SCAN+U", "program": "dft", "energy_above_hull_meV_per_atom": 0, "magnetic_order": "ferromagnetic", "kind_of_order_is_decided_in_this_method": false}, "notes_on_the_results": {"notes": ["At Sb the calculation gives a contact hyperfine field of +14.8 T, counted as positive along the crystal's net spin moment.", "By Löwdin's projections, Sb's valence shell holds 0.99 s and 1.75 p electrons, of which the p orbital along the axis of Vzz holds 0.59 electrons, and the two across it 0.58 each on average. These counts move charge from anions to cations, so they compare only between sites with like neighbours, and to about 0.03 electron. In our tests an imbalance of under 0.2 electron followed the gradient poorly. In a few test crystals an s electron was worth about −19 mm/s of shift, and a p electron +1.", "The remaining notes are on the crystal's structure and ground state.", "The magnetic order is undecided, since the lowest states are too close to rank with confidence."]}, "run_times": {"this_property": ["r²SCAN single point (36 atoms, 24 k-points, spin-polarised): 36 s on 4 vCPUs (AMD EPYC).", "r²SCAN single point (36 atoms, 112 k-points, spin-polarised): 32 s on 16 vCPUs (AMD EPYC).", "r²SCAN single point with electric field gradients (36 atoms, 112 k-points, spin-polarised): 74 s on 16 vCPUs (AMD EPYC).", "r²SCAN single point (36 atoms, 112 k-points, spin-polarised): 92 s on 16 vCPUs (AMD EPYC).", "Together these used 55 vCPU-minutes."]}}